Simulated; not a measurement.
{"formula": "Ca[B(OH)4]2", "space_group": "P-1", "property": "orbital make-up of the electronic states", "method": {"name": "r²SCAN+rVV10, with Löwdin's projections of the states", "program": "our DFT code", "known_error": "In our tests on 61 crystals, our DFT code and VASP agreed within 0.05 eV on a centre and 1 point on a share nine times in ten, but another choice of orbitals often changes a share by 10 to 60% of itself, and typically moves a centre by 0.1 eV, or by 0.3 for an early metal's d and 0.7 for a metal's p."}, "notes": ["Our DFT code projects the states on free atoms' orbitals, made orthogonal by Löwdin's method, and our own script averages over energy, so counts and shares are approximate.", "A shell's centre is the mean energy of the middle 80% of its filled states, over all its element's atoms, and its marks are the means around their 10% and 90% points. Its count includes its share of the bonds, so a formally empty shell has one too.", "What a shell has below the lowest energy that is counted, as in the 2s bands of N, O and F, is left out, so its count can be short.", "Energies are from the valence-band top, and states are counted down to −12 eV. A shell may have gaps between its marks, so its centre is a mean and needn't be a level. Weight in a distant band can pull a mark far out, and the centre too.", "The shares of the highest filled and the lowest empty state are means over any states that are degenerate with them. Those within 0.3 eV can differ, since a flatter band nearby can outweigh that state.", "The empty d shell of Ca is projected on for the shares, and not for the counts.", "The d shell of Ca is wide enough to take in part of the neighbours' states, so its weight in the filled states can be too high.", "The remaining notes are on the crystal's structure and ground state.", "The gap in r²SCAN+rVV10 is typically 20 to 30% too narrow, by our tests."], "caution": "Some of these results are doubtful; see the notes after them.", "values": {"filled_shells": {"H 1s": {"electrons_per_atom": 0.4, "centre_eV": -6.57, "lower_mark_eV": -8.3, "upper_mark_eV": -3.4}, "B 2p": {"electrons_per_atom": 1.1, "centre_eV": -5.87, "lower_mark_eV": -7.5, "upper_mark_eV": -3.2}, "O 2p": {"electrons_per_atom": 5.0, "centre_eV": -3.49, "lower_mark_eV": -7.5, "upper_mark_eV": -1.0}}, "shares_within_0.3_eV_of_the_valence_band_top_percent": {"O 2p": 98, "Ca 3d": 1, "the rest": 1}, "shares_within_0.3_eV_of_the_conduction_band_bottom_percent": {"H 1s": 34, "O 2p": 6, "B 2p": 1, "Ca 3d": 1, "the rest": 58}, "shares_of_the_highest_filled_state_percent": {"O 2p": 98, "Ca 3d": 1, "the rest": 1}, "shares_of_the_lowest_empty_state_percent": {"H 1s": 33, "O 2p": 4, "the rest": 62}}, "structure": {"cell": {"a": 5.599, "b": 7.79, "c": 7.701, "alpha": 64.79, "beta": 71.62, "gamma": 71.89}, "sites": [["Ca", "2i", 0.1733, 0.2408, 0.3069], ["H", "2i", -0.0681, 0.869, 1.0111], ["H", "2i", 0.1359, 0.7931, 0.2905], ["H", "2i", 0.1235, 0.3789, 0.7049], ["H", "2i", 0.3446, 0.4522, 0.4564], ["H", "2i", 0.195, 0.5909, 0.9647], ["H", "2i", 0.3647, 0.801, 0.578], ["H", "2i", 0.4449, 0.0635, 0.7891], ["H", "2i", 0.4347, 0.821, 0.0519], ["B", "2i", 0.1723, 0.9752, 0.7368], ["B", "2i", 0.3933, 0.4425, 0.7871], ["O", "2i", 0.0071, 0.1477, 0.1138], ["O", "2i", 0.0537, 0.1833, 0.6773], ["O", "2i", 0.1897, 0.4934, 0.6744], ["O", "2i", 0.2297, 0.9193, 0.5655], ["O", "2i", 0.2835, 0.4588, 0.9772], ["O", "2i", 0.4036, 0.9412, 0.8084], ["O", "2i", 0.4304, 0.42, 0.3378], ["O", "2i", 0.467, 0.7582, 0.1858]], "relaxed_in": "r²SCAN+rVV10", "starting_structure": "a calculated one from the Materials Project"}, "ground_state": {"method": "r²SCAN+rVV10", "program": "our DFT code", "energy_above_hull_meV_per_atom": 4, "magnetic_order": "none"}, "notes_on_the_results": {"notes": ["The rest of the states lies in shells that aren't named, such as most elements' outer s, or in no orbital, as between the atoms. At the conduction-band bottom it is so large that the named shells are a poor description. Most metals' empty p shells aren't projected on, so their neighbours' counts and shares take in part of that weight."]}, "run_times": {"this_property": ["Our DFT code, r²SCAN+rVV10 single point with density of states, 2 runs (38 atoms, 80 k-points, 704-point k-mesh for the density of states): 68 to 79 s each on 16 vCPUs (AMD EPYC).", "Of these, the runs added for the analysis of the shells (methods run: r²SCAN+rVV10) used 18 vCPU-minutes.", "Of these, the runs added for the analysis of the band edges (methods run: r²SCAN+rVV10) used 21 vCPU-minutes.", "A calculation may also rest on runs that weren't added for it."]}}